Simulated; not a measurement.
{"material": "amorphous Hf₀.₉Al₀.₁O₁.₁₉N₀.₅₁ on Ga₂AsP", "family": "amorphous insulators on silicon, germanium and other cubic channels", "design": {"channel": "Ga2AsP", "host": "Hf", "guest": "Al", "share": 0.1, "nitrogen": 0.3}, "what": "one cell of amorphous Hf₀.₉Al₀.₁O₁.₁₉N₀.₅₁", "formula": "Al4Hf35N20O46", "method": "Quenched from the melt with the learned potential PET-MAD, which also gave the vibrations, and relaxed with its cell in r²SCAN (our DFT code). The gap with vibrations is from one snapshot, so its difference from the gap at rest is noisy. A gap is at Γ. It passes over one filled level for every 20 anions, and up to as many empty ones that are spread over fewer than ten atoms. The optical permittivity is from r²SCAN in VASP.", "check_against_measurements": {"summary": "This method failed its check, against internal photoemission from one group on 12 channels and photoemission from seven groups on silicon. Between channels, a change in the insulator's conduction edge over the channel's valence edge was 0.68 eV off (root mean square), where 0.5 was allowed and predicting no change gives 0.70. A change of insulator was 0.69 eV off for electrons, against 0.64, and 0.87 for holes, against 0.92. Without silica, both were about twice as far off as predicting no change. Against internal photoemission, the conduction edges of insulators other than silica lay 0.5 eV too low on silicon, on average, and 0.5 eV too high on germanium. Barriers for holes were 0.7 eV too high on average, and Al₂O₃'s and HfO₂'s on silicon 0.9 to 2.3 eV too high. Nine of the alloy channels weren't compared, SiGe among them. The channel's gap, which the barrier for electrons subtracts, is unchecked, as are the density, the permittivity and the bonds.", "properties": {}}, "caveats": ["By our own rule, a cell is partly crystallised if its cations' strongest Bragg peak is over half a perfect crystal's. Glassy ones have 0.15 to 0.4 of it, and some lie between.", "The hybrid's gaps of these glasses can miss those of real films by about 2 eV either way. Silica's is 9.9 eV against a measured 8.9 (Afanas'ev and Stesmans, 2000)."], "quench_ps": 13.8, "partly_crystallised": false, "density_g_cm3": 9.168, "optical_permittivity_zz": 5.033, "gap_ev": {"r2scan": 3.438, "hse06": 4.289, "dielectric_dependent_pbe0": 4.617, "dielectric_dependent_pbe0_with_vibrations": 4.468}, "cations": {"Al": {"anions_around": 4.0, "median_bond_angstrom": 1.833}, "Hf": {"anions_around": 6.286, "median_bond_angstrom": 2.133}}, "largest_force_left_ev_angstrom": 0.041, "structure_from_learned_potential": {"lattice_angstrom": [[11.015, 0.0, 0.0], [0.0, 11.015, 0.0], [0.0, 0.0, 11.015]], "sites_fractional": [["Hf", 0.1222, 0.1138, 0.8504], ["O", 0.1156, 0.2248, 0.0112], ["O", 0.0945, 0.7364, 0.9988], ["Hf", 0.3489, 0.0963, 0.5789], ["Hf", 0.4244, 0.7245, 0.1368], ["O", 0.9577, 0.8977, 0.3403], ["N", 0.5276, 0.7661, 0.5475], ["Hf", 0.1836, 0.6461, 0.3421], ["N", 0.3405, 0.3178, 0.1629], ["O", 0.3438, 0.6354, 0.9815], ["O", 0.7598, 0.6336, 0.5246], ["O", 0.5483, 0.1127, 0.6005], ["N", 0.2106, 0.7897, 0.4665], ["N", 0.927, 0.0619, 0.5272], ["Hf", 0.2729, 0.9339, 0.3551], ["Al", 0.4332, 0.5614, 0.3464], ["Hf", 0.2634, 0.4719, 0.0804], ["O", 0.6239, 0.4502, 0.6179], ["Hf", 0.684, 0.6127, 0.1768], ["Hf", 0.741, 0.2818, 0.2316], ["N", 0.1497, 0.5022, 0.9168], ["Hf", 0.0201, 0.0908, 0.3736], ["Hf", 0.6012, 0.273, 0.6776], ["Hf", 0.0923, 0.8995, 0.5899], ["O", 0.196, 0.7897, 0.7136], ["O", 0.762, 0.219, 0.0505], ["O", 0.816, 0.5859, 0.0425], ["Hf", 0.8571, 0.7365, 0.7534], ["N", 0.3246, 0.5852, 0.2233], ["N", 0.2902, 0.1477, 0.7744], ["N", 0.6101, 0.2368, 0.8576], ["O", 0.0652, 0.2598, 0.3469], ["Hf", 0.3807, 0.0028, 0.8781], ["Hf", 0.6502, 0.8236, 0.9351], ["N", 0.424, 0.6278, 0.7402], ["Hf", 0.9336, 0.2713, 0.0074], ["O", 0.5701, 0.1992, 0.1645], ["N", 0.665, 0.7824, 0.7515], ["N", 0.5444, 0.6607, 0.2907], ["Hf", 0.2583, 0.1558, 0.1144], ["Al", 0.3224, 0.32, 0.7825], ["O", 0.9096, 0.3451, 0.1704], ["Al", 0.4526, 0.5457, 0.8842], ["Hf", 0.6033, 0.634, 0.6569], ["Hf", 0.3045, 0.409, 0.522], ["Hf", 0.5163, 0.0142, 0.1487], ["O", 0.4177, 0.9691, 0.4647], ["Hf", 0.7401, 0.1064, 0.4607], ["N", 0.5851, 0.6887, 0.0441], ["N", 0.0926, 0.5091, 0.1652], ["Hf", 0.5927, 0.9288, 0.6577], ["Hf", 0.001, 0.5684, 0.0193], ["Hf", 0.4516, 0.2576, 0.3078], ["Hf", 0.5851, 0.8275, 0.3763], ["O", 0.3982, 0.9284, 0.7], ["O", 0.2167, 0.4105, 0.6886], ["O", 0.6021, 0.4784, 0.9165], ["O", 0.6293, 0.2395, 0.3811], ["O", 0.0466, 0.9965, 0.7398], ["N", 0.1831, 0.0354, 0.4921], ["O", 0.9593, 0.4638, 0.6027], ["O", 0.4398, 0.8692, 0.255], ["O", 0.9949, 0.6252, 0.3634], ["N", 0.3814, 0.394, 0.9212], ["O", 0.4196, 0.1303, 0.0108], ["N", 0.7752, 0.2546, 0.5981], ["O", 0.7006, 0.9275, 0.5016], ["O", 0.333, 0.2339, 0.4546], ["Hf", 0.0405, 0.4396, 0.7609], ["N", 0.211, 0.9942, 0.9733], ["O", 0.9043, 0.1283, 0.8888], ["Hf", 0.8999, 0.1392, 0.6849], ["O", 0.8299, 0.809, 0.9141], ["O", 0.3748, 0.0889, 0.2505], ["O", 0.1667, 0.4673, 0.4147], ["O", 0.0399, 0.2534, 0.7487], ["O", 0.4543, 0.4163, 0.3988], ["O", 0.57, 0.9811, 0.852], ["O", 0.4215, 0.3198, 0.6543], ["O", 0.2069, 0.8015, 0.22], ["O", 0.9431, 0.9576, 0.0926], ["O", 0.8212, 0.4165, 0.3641], ["O", 0.0115, 0.6374, 0.7951], ["Hf", 0.8765, 0.7457, 0.4215], ["Hf", 0.8154, 0.9474, 0.2174], ["O", 0.7545, 0.0337, 0.732], ["N", 0.9091, 0.4197, 0.9066], ["O", 0.6345, 0.4257, 0.1585], ["N", 0.757, 0.7698, 0.2777], ["Hf", 0.1078, 0.8975, 0.0954], ["O", 0.6348, 0.9905, 0.2882], ["Hf", 0.0086, 0.4234, 0.3119], ["Hf", 0.3506, 0.7461, 0.605], ["Hf", 0.194, 0.6733, 0.8592], ["Al", 0.7615, 0.504, 0.909], ["N", 0.8383, 0.1203, 0.2995], ["O", 0.4432, 0.8875, 0.0226], ["O", 0.9361, 0.8008, 0.5944], ["O", 0.7707, 0.5752, 0.7655], ["Hf", 0.7189, 0.0967, 0.9075], ["O", 0.1517, 0.0374, 0.2271], ["O", 0.686, 0.9734, 0.0553], ["Hf", 0.5317, 0.3175, 0.0105], ["Hf", 0.7954, 0.4425, 0.5414], ["O", 0.3441, 0.5947, 0.482]]}, "structure_after_r2scan": {"lattice_angstrom": [[11.019, 0.18, -0.034], [0.18, 11.127, -0.017], [-0.034, -0.017, 10.892]], "sites_fractional": [["Hf", 0.1264, 0.1188, 0.8458], ["O", 0.1158, 0.2275, 0.0088], ["O", 0.101, 0.7401, 0.9916], ["Hf", 0.3443, 0.0913, 0.5773], ["Hf", 0.4231, 0.724, 0.1367], ["O", 0.9547, 0.8905, 0.3456], ["N", 0.5266, 0.7651, 0.5513], ["Hf", 0.1823, 0.645, 0.3381], ["N", 0.3291, 0.3151, 0.1704], ["O", 0.3451, 0.6342, 0.9813], ["O", 0.7594, 0.6352, 0.5315], ["O", 0.5455, 0.1125, 0.5988], ["N", 0.2084, 0.7925, 0.4591], ["N", 0.9285, 0.0542, 0.5265], ["Hf", 0.2737, 0.9334, 0.3501], ["Al", 0.4337, 0.5594, 0.3485], ["Hf", 0.2625, 0.4705, 0.0825], ["O", 0.6254, 0.4506, 0.6191], ["Hf", 0.6842, 0.6086, 0.1843], ["Hf", 0.7422, 0.2822, 0.2336], ["N", 0.1502, 0.5042, 0.9155], ["Hf", 0.0207, 0.0993, 0.373], ["Hf", 0.6003, 0.2716, 0.673], ["Hf", 0.0824, 0.9041, 0.5815], ["O", 0.1909, 0.7892, 0.7082], ["O", 0.7585, 0.2276, 0.0464], ["O", 0.8161, 0.5822, 0.0492], ["Hf", 0.8542, 0.7318, 0.7519], ["N", 0.3257, 0.5834, 0.2223], ["N", 0.2943, 0.1528, 0.7724], ["N", 0.6108, 0.2315, 0.8531], ["O", 0.0495, 0.2681, 0.3779], ["Hf", 0.386, 0.0048, 0.8779], ["Hf", 0.65, 0.8218, 0.9407], ["N", 0.4169, 0.6294, 0.7408], ["Hf", 0.9326, 0.2738, 0.0068], ["O", 0.5705, 0.1988, 0.1659], ["N", 0.6613, 0.7815, 0.7558], ["N", 0.5414, 0.6599, 0.2955], ["Hf", 0.2591, 0.1562, 0.1129], ["Al", 0.3253, 0.3226, 0.7839], ["O", 0.9176, 0.3326, 0.1777], ["Al", 0.4516, 0.5425, 0.8841], ["Hf", 0.5999, 0.6326, 0.6619], ["Hf", 0.3038, 0.4103, 0.5221], ["Hf", 0.5197, 0.0149, 0.1506], ["O", 0.4183, 0.9622, 0.4638], ["Hf", 0.7392, 0.0995, 0.4598], ["N", 0.5866, 0.6874, 0.0485], ["N", 0.089, 0.5157, 0.1649], ["Hf", 0.591, 0.9265, 0.6574], ["Hf", 0.0015, 0.5778, 0.0142], ["Hf", 0.4493, 0.256, 0.3095], ["Hf", 0.5826, 0.8258, 0.3786], ["O", 0.3958, 0.9304, 0.6994], ["O", 0.2138, 0.4091, 0.6883], ["O", 0.6039, 0.4764, 0.9146], ["O", 0.6314, 0.2394, 0.3827], ["O", 0.0538, 0.0019, 0.7351], ["N", 0.1836, 0.0362, 0.4882], ["O", 0.9571, 0.4616, 0.5966], ["O", 0.4433, 0.8707, 0.2512], ["O", 0.9932, 0.6238, 0.3659], ["N", 0.3849, 0.3935, 0.9254], ["O", 0.4218, 0.1307, 0.0118], ["N", 0.7757, 0.2537, 0.5921], ["O", 0.7016, 0.9213, 0.5045], ["O", 0.3336, 0.2347, 0.4602], ["Hf", 0.039, 0.4402, 0.7589], ["N", 0.2165, 0.9983, 0.9715], ["O", 0.9069, 0.1295, 0.8888], ["Hf", 0.9005, 0.1405, 0.6836], ["O", 0.8313, 0.7984, 0.9182], ["O", 0.3751, 0.0894, 0.2521], ["O", 0.168, 0.469, 0.4095], ["O", 0.0368, 0.2556, 0.7472], ["O", 0.4524, 0.4142, 0.3983], ["O", 0.5746, 0.9828, 0.8504], ["O", 0.4256, 0.3343, 0.6585], ["O", 0.215, 0.8036, 0.2116], ["O", 0.9439, 0.9499, 0.0922], ["O", 0.8136, 0.4294, 0.3572], ["O", 0.0124, 0.6355, 0.7892], ["Hf", 0.8729, 0.7431, 0.4257], ["Hf", 0.8186, 0.9415, 0.2198], ["O", 0.7581, 0.0354, 0.7294], ["N", 0.9123, 0.4231, 0.9088], ["O", 0.6324, 0.4241, 0.1597], ["N", 0.7534, 0.7683, 0.2794], ["Hf", 0.1126, 0.8989, 0.0874], ["O", 0.636, 0.9903, 0.294], ["Hf", 0.0053, 0.4302, 0.3152], ["Hf", 0.3462, 0.7502, 0.6013], ["Hf", 0.2002, 0.6698, 0.8519], ["Al", 0.7616, 0.5056, 0.9128], ["N", 0.838, 0.1163, 0.2976], ["O", 0.4521, 0.8877, 0.0194], ["O", 0.9339, 0.8007, 0.5972], ["O", 0.7705, 0.5739, 0.7679], ["Hf", 0.7238, 0.0936, 0.9063], ["O", 0.149, 0.0408, 0.2246], ["O", 0.6895, 0.9744, 0.0569], ["Hf", 0.5411, 0.3151, 0.0073], ["Hf", 0.7924, 0.441, 0.5395], ["O", 0.3406, 0.5953, 0.4823]]}, "run_times": ["r²SCAN and HSE06 on the channel's crystal in our DFT code (8 atoms): 49 s on 16 vCPUs (AMD EPYC).", "melt, quench and vibrations of the glass with PET-MAD, 6 runs (105 atoms): 884 to 3,028 s each on 4 vCPUs (AMD EPYC, Intel Xeon).", "r²SCAN relaxation of the glass in our DFT code, 6 runs (105 atoms): 165 to 512 s each on 16 vCPUs (AMD EPYC, Intel Xeon).", "levels of the glass in our DFT code, once with HSE06 and twice with dielectric-dependent PBE0, 6 runs (105 atoms): 536 to 952 s each on 16 vCPUs (AMD EPYC, Intel Xeon).", "melt and quench of the insulator on the channel with PET-MAD, 10 runs (225 atoms): 1,006 to 1,425 s each on 16 vCPUs (AMD EPYC, Intel Xeon).", "r²SCAN relaxation of the stack in our DFT code, 10 runs (225 atoms): 273 to 801 s each on 16 vCPUs (AMD EPYC, Intel Xeon)."]}